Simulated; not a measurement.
{"material": "amorphous SiO₂/largely crystalline HfO₂ with an oxide layer of 75% Mg and 25% V", "family": "dipole layers between amorphous silica and largely crystalline hafnia", "design": {"dopant": "V", "codopant": "Mg", "share": 75}, "added_cations_1e14_per_cm2": {"Mg": 5.44, "V": 1.81}, "method": "Learned potentials made this structure. NEP89 quenched the two films, and PET-MAD relaxed them, and then, with every mass set to 25 u, melted the middle of the stack at 5000 K, held it at 3200 K for 4.5 ps, cooled it to 1400 K in 9 ps and then to 100 K, and relaxed it. r²SCAN at 500 eV (PAW, Γ point, dipole correction) then relaxed it for up to 12 steps, towards 0.12 eV/Å. Atoms tagged 0 stayed where the potentials put them, and those tagged 2 moved as one body. The undoped stacks' and crystalline oxides' values were calculated beforehand in the DFT code, with the same PAW files. A threshold shift is the vacuum step of a blank, which is the same stack with a layer of HfO₂, less this stack's.", "check_against_measurements": "This method missed its check: for six elements, differences between mean shifts were 0.32 V off, where 0.25 was allowed and predicting no change gives 0.44. That supports a large change's direction, and not its size. The other quantities are unchecked. No measured shift was compared for V.", "limits": "There is no silicon channel, gate metal or fixed charge, and the layer was put at the interface by hand. The potentials have no explicit long-range electrostatics. PET-MAD's energies favour large dipoles more than r²SCAN's do, so it probably exaggerates differences between layers. The slab's free faces can set its gap. The melt's height is fixed by an assumed volume for each oxide, which the added thickness mostly repeats.", "note": "This is one small glass. Its step scatters from glass to glass by 0.6 to 1.2 V, depending on the layer, so only the mean of many is a prediction. A state's shares are as the DFT code divides it among the atoms, and another division would give other shares.", "zero_of_the_shifts": "The blank only adds HfO₂ to HfO₂, which should shift nothing, yet its vacuum step lies 0.26 ± 0.05 V from that of the stack with no layer, for an unknown cause. So the zero of these shifts is unsure by about that much, and those from the blank were mostly more negative than the measured ones.", "threshold_shift_of_all_cells_V": {"mean": -0.298, "standard_error": 0.081, "cells": 127, "mean_from_the_stack_with_no_layer": -0.029}, "r2SCAN": {"vacuum_step_hafnia_less_silica_eV": -2.4, "slab_gap_eV": 2.222, "highest_filled_state_shares": {"O": 0.94, "Si": 0.04, "Hf": 0.0, "V": 0.0, "Mg": 0.02}, "lowest_empty_state_shares": {"O": 0.24, "Si": 0.01, "Hf": 0.02, "V": 0.73, "Mg": 0.01}, "threshold_shift_V": 1.652, "largest_force_left_eV_per_angstrom": 0.098, "dopants": {"Mg": {"effective_coordination_number": 3.76, "oxygen_bond_angstrom": 1.978, "share_of_its_oxygens_on_Si": 0.5, "share_of_its_oxygens_on_Hf": 0.44}, "V": {"effective_coordination_number": 3.87, "oxygen_bond_angstrom": 1.728, "share_of_its_oxygens_on_Si": 0.33, "share_of_its_oxygens_on_Hf": 0.33}}, "Si_O_Si_bridges": 42, "oxygens_on_one_Si": 12, "O_O_bonds": 0}, "structure_from_the_learned_potentials": {"cell_angstrom": [10.5, 10.5, 28.0], "elements": "O Si Si O Si Si O O O O O O O O Si Si O Si O O Si O Si O O O O O O O O O Si Si Si Si O Si O O O O O O O O O Si Si Si O O Si O Si Si Si O O Si O Si O O O O O O O O Si O O O O Hf O Hf Hf O O Hf O O Hf O O O O O O O O O Hf O O O O Hf Hf O Hf Hf Hf O O Hf O Hf O O Hf Hf Hf O Hf O Hf Hf O Hf O O O O O O O O O O O O Hf O O Hf O O Hf Hf O O O O O V Mg Mg O Mg Mg Mg O O O O O V Mg O O", "tags": "0011110101001001111010101000011110000011100111111000010001011110000010012121122121112112222211121212122112222122222112121111111221211112222112121111111111111111111", "positions_angstrom": [[3.792, 8.636, 7.465], [7.759, 6.128, 5.732], [9.774, 1.19, 9.312], [5.085, 8.581, 9.762], [0.071, 8.71, 8.767], [9.45, 10.48, 14.419], [2.529, 9.743, 5.536], [4.008, 4.995, 9.624], [0.84, 8.974, 7.34], [9.626, 7.366, 8.83], [9.82, 1.981, 7.868], [0.315, 0.647, 5.848], [1.131, 9.676, 12.155], [5.934, 2.507, 5.442], [5.158, 8.145, 8.207], [4.874, 10.011, 10.564], [6.972, 4.797, 14.096], [3.171, 1.254, 8.866], [3.822, 2.124, 14.058], [5.305, 6.587, 7.824], [0.681, 0.726, 12.033], [7.894, 6.068, 7.343], [2.937, 3.978, 10.356], [7.062, 10.428, 5.396], [6.434, 3.067, 9.435], [6.581, 5.103, 5.284], [7.075, 1.338, 7.594], [5.059, 8.904, 5.159], [7.426, 7.683, 5.323], [1.219, 8.463, 9.894], [0.136, 10.362, 15.554], [6.09, 0.503, 10.066], [7.85, 3.494, 10.117], [0.003, 4.905, 5.871], [1.467, 10.311, 6.621], [2.9, 5.617, 5.665], [6.392, 8.9, 7.464], [5.436, 4.038, 5.75], [2.721, 2.698, 9.369], [0.499, 7.117, 12.082], [8.647, 2.067, 10.073], [0.161, 3.307, 5.718], [8.515, 2.015, 5.545], [7.561, 3.861, 11.654], [8.085, 0.48, 15.032], [0.43, 1.166, 10.487], [0.864, 7.331, 15.168], [7.983, 4.968, 12.77], [6.078, 1.592, 8.841], [7.073, 1.446, 5.976], [10.377, 5.223, 7.47], [4.625, 1.343, 8.174], [3.629, 8.592, 5.829], [8.654, 4.771, 9.44], [6.535, 8.962, 5.825], [9.963, 1.967, 6.248], [4.356, 5.309, 8.089], [9.886, 0.763, 13.053], [9.2, 5.596, 5.15], [2.817, 2.922, 12.97], [3.43, 0.168, 10.077], [1.511, 8.238, 11.482], [9.638, 10.054, 9.046], [1.372, 5.433, 5.197], [4.016, 4.548, 5.078], [2.956, 5.472, 7.291], [5.168, 4.098, 7.365], [2.117, 0.875, 7.695], [9.48, 4.61, 13.34], [3.246, 7.139, 5.258], [9.157, 5.873, 8.323], [5.127, 0.63, 15.933], [4.275, 7.628, 22.922], [4.471, 6.436, 19.039], [0.778, 10.442, 22.877], [6.06, 2.192, 18.96], [4.372, 3.555, 19.348], [0.777, 3.822, 21.387], [4.278, 9.074, 21.4], [5.746, 6.2, 16.816], [6.029, 5.237, 20.905], [2.542, 7.33, 18.881], [7.812, 8.733, 19.352], [1.794, 1.712, 12.62], [4.276, 3.821, 21.389], [4.16, 4.424, 15.6], [2.603, 0.71, 17.018], [6.029, 10.487, 20.915], [0.776, 5.188, 22.862], [7.775, 10.442, 22.876], [7.779, 5.189, 22.862], [2.527, 5.236, 20.906], [7.886, 6.369, 18.485], [0.591, 6.259, 18.735], [2.389, 1.844, 18.946], [7.774, 2.384, 22.918], [6.021, 8.982, 17.261], [7.774, 7.629, 22.92], [4.358, 0.998, 18.74], [6.026, 6.484, 22.492], [4.0, 2.334, 16.07], [4.275, 2.382, 22.92], [0.777, 9.076, 21.402], [0.937, 4.57, 17.675], [5.52, 5.9, 14.865], [2.528, 2.707, 21.105], [9.527, 7.961, 21.11], [7.777, 9.075, 21.401], [9.526, 10.488, 20.92], [6.253, 7.502, 18.642], [6.026, 7.961, 21.109], [2.526, 10.488, 20.918], [9.526, 6.482, 22.492], [9.525, 1.24, 22.501], [2.526, 6.484, 22.492], [7.664, 1.142, 18.137], [9.413, 7.453, 18.978], [0.777, 2.384, 22.917], [9.296, 2.263, 18.751], [6.026, 1.236, 22.499], [0.543, 0.936, 18.534], [0.917, 9.866, 17.327], [5.553, 3.054, 17.2], [0.822, 3.279, 19.32], [2.65, 5.822, 17.403], [2.657, 3.215, 17.451], [9.772, 8.46, 17.176], [9.526, 2.709, 21.106], [4.281, 10.44, 22.874], [3.63, 6.594, 14.234], [4.278, 5.188, 22.862], [2.56, 8.603, 17.255], [0.864, 8.772, 19.241], [7.707, 3.37, 19.358], [4.198, 9.853, 17.477], [9.527, 5.236, 20.904], [6.025, 2.708, 21.106], [7.775, 3.823, 21.387], [2.527, 7.962, 21.11], [4.147, 8.857, 19.251], [4.414, 4.87, 17.735], [2.526, 1.239, 22.5], [9.601, 3.482, 17.286], [0.777, 7.628, 22.921], [3.045, 7.879, 11.909], [7.912, 6.436, 12.176], [8.881, 6.456, 15.525], [4.099, 8.072, 13.377], [9.203, 7.706, 12.426], [0.68, 5.085, 12.353], [3.714, 3.348, 11.692], [2.279, 5.481, 15.056], [4.719, 0.341, 13.842], [7.043, 0.093, 16.549], [4.914, 9.853, 12.174], [5.744, 7.632, 13.737], [9.247, 8.828, 14.044], [0.688, 4.751, 15.797], [2.049, 4.191, 13.563], [9.84, 7.79, 15.474], [9.356, 4.485, 15.319], [3.649, 9.264, 14.431], [1.562, 4.631, 10.747]]}, "structure_after_r2SCAN": {"cell_angstrom": [10.5, 10.5, 28.0], "elements": "O Si Si O Si Si O O O O O O O O Si Si O Si O O Si O Si O O O O O O O O O Si Si Si Si O Si O O O O O O O O O Si Si Si O O Si O Si Si Si O O Si O Si O O O O O O O O Si O O O O Hf O Hf Hf O O Hf O O Hf O O O O O O O O O Hf O O O O Hf Hf O Hf Hf Hf O O Hf O Hf O O Hf Hf Hf O Hf O Hf Hf O Hf O O O O O O O O O O O O Hf O O Hf O O Hf Hf O O O O O V Mg Mg O Mg Mg Mg O O O O O V Mg O O", "tags": "0011110101001001111010101000011110000011100111111000010001011110000010012121122121112112222211121212122112222122222112121111111221211112222112121111111111111111111", "positions_angstrom": [[3.792, 8.636, 7.465], [7.759, 6.128, 5.732], [9.755, 1.207, 9.288], [5.071, 8.635, 9.758], [0.058, 8.733, 8.756], [9.268, 10.761, 14.121], [2.529, 9.743, 5.536], [4.013, 5.062, 9.625], [0.84, 8.974, 7.34], [9.641, 7.368, 8.845], [9.82, 1.981, 7.868], [0.315, 0.647, 5.848], [1.058, 9.869, 12.138], [5.934, 2.507, 5.442], [5.158, 8.145, 8.207], [4.86, 10.087, 10.506], [6.974, 5.052, 13.952], [3.16, 1.311, 8.835], [3.77, 2.43, 13.946], [5.305, 6.587, 7.824], [0.634, 0.913, 11.927], [7.894, 6.068, 7.343], [2.879, 4.05, 10.235], [7.062, 10.428, 5.396], [6.428, 3.094, 9.406], [6.581, 5.103, 5.284], [7.075, 1.338, 7.594], [5.059, 8.904, 5.159], [7.426, 7.683, 5.323], [1.217, 8.59, 9.88], [-0.04, 10.719, 15.259], [6.106, 0.542, 10.05], [7.842, 3.504, 10.095], [0.003, 4.905, 5.871], [1.467, 10.311, 6.621], [2.9, 5.617, 5.665], [6.392, 8.9, 7.464], [5.436, 4.038, 5.75], [2.711, 2.79, 9.228], [0.474, 7.296, 12.041], [8.63, 2.069, 10.073], [0.161, 3.307, 5.718], [8.515, 2.015, 5.545], [7.507, 3.897, 11.619], [7.881, 0.744, 14.702], [0.495, 1.272, 10.354], [0.852, 7.75, 14.936], [7.949, 5.117, 12.597], [6.076, 1.619, 8.821], [7.073, 1.446, 5.976], [10.377, 5.223, 7.47], [4.625, 1.343, 8.174], [3.629, 8.592, 5.829], [8.667, 4.77, 9.438], [6.535, 8.962, 5.825], [9.963, 1.967, 6.248], [4.356, 5.309, 8.089], [9.734, 1.023, 12.769], [9.2, 5.596, 5.15], [2.732, 3.125, 12.852], [3.414, 0.268, 10.085], [1.482, 8.44, 11.474], [9.61, 10.067, 9.06], [1.372, 5.433, 5.197], [4.016, 4.548, 5.078], [2.956, 5.472, 7.291], [5.168, 4.098, 7.365], [2.117, 0.875, 7.695], [9.456, 4.813, 13.155], [3.246, 7.139, 5.258], [9.157, 5.873, 8.323], [5.134, 1.117, 15.766], [4.208, 8.293, 22.622], [4.4, 7.04, 18.753], [0.71, 11.107, 22.577], [5.996, 2.73, 18.709], [4.39, 4.181, 19.091], [0.71, 4.487, 21.087], [4.21, 9.739, 21.1], [5.756, 6.654, 16.586], [5.962, 5.902, 20.606], [2.466, 7.854, 18.619], [7.761, 9.282, 19.06], [1.681, 1.917, 12.597], [4.209, 4.486, 21.089], [4.104, 4.855, 15.388], [2.482, 1.156, 16.746], [5.962, 11.152, 20.616], [0.709, 5.853, 22.562], [7.707, 11.106, 22.576], [7.712, 5.854, 22.562], [2.46, 5.901, 20.606], [7.841, 6.873, 18.269], [0.541, 6.775, 18.473], [2.245, 2.28, 18.679], [7.707, 3.049, 22.618], [5.938, 9.433, 17.008], [7.707, 8.294, 22.621], [4.257, 1.598, 18.357], [5.958, 7.149, 22.192], [3.976, 2.795, 15.926], [4.207, 3.047, 22.62], [0.71, 9.74, 21.102], [0.918, 5.066, 17.408], [5.564, 6.248, 14.657], [2.46, 3.372, 20.805], [9.46, 8.626, 20.81], [7.709, 9.74, 21.101], [9.458, 11.153, 20.62], [6.22, 8.004, 18.395], [5.958, 8.626, 20.809], [2.459, 11.153, 20.618], [9.459, 7.147, 22.192], [9.458, 1.905, 22.201], [2.459, 7.148, 22.192], [7.595, 1.669, 17.895], [9.365, 7.956, 18.741], [0.709, 3.049, 22.617], [9.22, 2.791, 18.497], [5.959, 1.901, 22.199], [0.418, 1.428, 18.204], [0.824, 10.328, 17.018], [5.55, 3.593, 16.962], [0.733, 3.776, 19.054], [2.598, 6.304, 17.188], [2.598, 3.69, 17.252], [9.721, 8.863, 16.912], [9.458, 3.374, 20.807], [4.213, 11.105, 22.574], [3.69, 6.968, 14.062], [4.21, 5.852, 22.562], [2.459, 9.056, 16.972], [0.782, 9.333, 18.968], [7.646, 3.925, 19.081], [4.108, 10.311, 17.144], [9.46, 5.901, 20.605], [5.957, 3.373, 20.806], [7.708, 4.488, 21.088], [2.46, 8.627, 20.81], [4.026, 9.487, 18.982], [4.377, 5.405, 17.474], [2.459, 1.904, 22.2], [9.547, 3.961, 17.011], [0.709, 8.293, 22.621], [3.033, 8.191, 11.886], [7.863, 6.543, 11.905], [8.896, 6.804, 15.275], [4.178, 8.484, 13.285], [9.115, 7.854, 12.226], [0.618, 5.264, 12.149], [3.636, 3.4, 11.553], [2.277, 5.854, 14.745], [4.821, 0.721, 13.738], [7.007, 0.527, 16.363], [4.92, 10.033, 12.137], [5.827, 7.971, 13.604], [9.144, 9.107, 13.763], [0.687, 5.176, 15.542], [2.023, 4.457, 13.372], [9.814, 8.166, 15.221], [9.345, 4.824, 15.116], [3.796, 9.629, 14.445], [1.502, 4.718, 10.584]]}, "run_times": ["melt and quench of 2 cells with the learned potential PET-MAD, 64 runs (163 atoms): 3,228 to 6,364 s each on 4 vCPUs (AMD EPYC, Intel Xeon).", "r²SCAN relaxation, 128 runs (163 atoms): 107 to 753 s each on 16 vCPUs (AMD EPYC, Intel Xeon).", "HSE06 single point, 4 runs (163 atoms): 547 to 902 s each on 16 vCPUs (AMD EPYC, Intel Xeon)."]}